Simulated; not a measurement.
{"formula": "SiSeS", "space_group": "Cmmm", "property": "point defect", "of": {"defect": "F on S's site"}, "method": {"name": "r²SCAN+rVV10 supercell at one k-point, searched from several starting structures in PBEsol, corrected for its size, and set against HSE06's band edges", "program": "VASP 6.6.1, with our DFT code for the band edges and the permittivity, and pydefect 0.10.1 for the correction"}, "notes": ["Charges from +1 to −1 were calculated, in a supercell of 48 atoms whose images lie 11.0 Å apart. There, at one mean-value k-point, away from Γ, VASP relaxed eleven defect structures with PBEsol, and then, with r²SCAN+rVV10, the best at each charge that the defect held. A relaxation stops, often at its first step in the second functional, once it is predicted to gain under 4 meV more in the first or 8 meV in the second, and that gain is counted. One that runs out of steps may have up to 50 meV left. The size correction (after Kumagai and Oba) uses a static permittivity of 3.8 to 8.2 by axis.", "F₂ is taken as no richer than at 1000 K and 1 bar, and all else is at 0 K.", "The remaining notes are on the crystal's structure and ground state.", "The gap in r²SCAN+rVV10 is typically 20 to 30% too narrow, by our tests."], "caution": "Some of these results are doubtful; see the notes after them.", "values": {"host_band_gap_eV": 3.04, "stable_charges": [1, 0, -1], "transition_levels": [{"charges": "+1/0", "above_valence_band_eV": 1.13, "below_conduction_band_eV": 1.91}, {"charges": "0/-1", "above_valence_band_eV": 1.52, "below_conduction_band_eV": 1.52}], "formation_energy_with_fermi_level_at_valence_band_top_eV": {"+1": 0.39, "0": 1.52, "-1": 3.04}, "formation_energy_with_fermi_level_in_mid_gap_eV": 1.52, "growth_for_these_energies": {"favours_the_defect": "most", "chemical_potentials_from_elements_at_0_K_eV": {"F": -4.25, "S": -1.13}, "in_equilibrium_with": ["the phases into which the crystal would decompose, in its place", "elemental Si", "solid SiS₂ from the Materials Project", "solid SiF₄ from the Materials Project"]}, "unpaired_electrons": {"+1": 0, "0": 1, "-1": 0}}, "structure": {"cell": {"a": 9.968, "b": 8.499, "c": 3.508}, "sites": [["Si", "4g", 0.139, 0, 0], ["Se", "4h", 0.2869, 0, 0.5], ["S", "4i", 0, 0.1907, 0]], "relaxed_in": "r²SCAN+rVV10", "starting_structure": "a calculated one from the Alexandria database"}, "ground_state": {"method": "r²SCAN+rVV10", "program": "our DFT code", "energy_above_hull_meV_per_atom": 16, "magnetic_order": "none"}, "notes_on_the_results": {"notes": ["Aligned by the mean electrostatic potential, HSE06's valence-band top lies 0.42 eV below r²SCAN+rVV10's, and its conduction-band bottom 0.21 eV above r²SCAN+rVV10's, whose gap is 2.41 eV with the supercell's settings. Unless it is said below, a deep level stays put while those edges move, so its depth changes by that edge's shift.", "At a charge of +1, it has 2 Si at 1.85 Å, where S had 2 Si at 2.13 Å, and lies 0.7 Å off the site. At a charge of 0, with one unpaired electron and 48% of the atoms' spin on one Si, it has 1 Si at 1.60 Å, where S had 2 Si at 2.13 Å (of which 1 Si is now 3.46 Å away), and lies 0.6 Å off the site, and one Si atom has moved 1.2 Å away from the defect's site. At a charge of −1, it has 1 Si at 1.60 Å, where S had 2 Si at 2.13 Å (of which 1 Si is now 3.64 Å away), and lies 0.5 Å off the site, and one Si atom has moved 1.5 Å away from the defect's site.", "These energies put the crystal 16 meV per atom above its competing phases of other formulas, which is within the functional's error, so it is taken as level with them, which narrows the chemical potentials' range or fixes them.", "At a charge of −1 the defect can capture a hole from the valence-band top, which frees 1.52 eV. Its luminescence isn't settled, since with the atoms held the charge of 0 didn't stay on the defect, so these numbers are only for information. The atoms then move, by 6.9 amu^½ Å in mass-weighted distance, and give 0.78 eV to phonons, so the emission peaks at 0.74 eV. Of that relaxation, 0.04 eV is the correction for the cell's size, mostly for the ions' polarisation beyond it. The motion and its forces are only those within the cell. By the forces that set off that motion, the phonons' mean energy is 27 meV, and so the Huang–Rhys factor is 29. That makes the band 0.34 eV wide at half its height in the cold, and 0.49 eV at 300 K. The two states' parabolas cross 0.18 eV up, which is the classical barrier to capture without light. Any error in HSE06's gap passes into these energies.", "Only the nearest neighbours are listed, so longer bonds may be left out. HSE06 often makes so wide a gap too narrow, by a few tenths of an eV or, in the widest, by over 2 eV, so levels may lie further from one edge or both than is given, and one just inside the true gap may be missed. The edges' error also passes into the formation energies of charged states, and of those with a shallow or localised carrier."], "on_the_method": {"known_error": "Twenty donors' levels were 0.15 eV from measured ones on average, but the seven deeper than 0.1 eV were 0.4 off and the worst 1.4; formation energies were 0.5 eV off for Schottky and Frenkel pairs, nearly all in halides, and a like calculation of neutral oxygen vacancies was 0.8 eV off."}}, "run_times": {"this_property": ["Our DFT code, r²SCAN single point, 2 runs (6 atoms): 6 s (64 k-points) and 10 s (288 k-points) on 4 vCPUs (AMD EPYC).", "Our DFT code, r²SCAN single point with band energies, 2 runs (6 atoms, 64 k-points): 6 s (bands at 11 k-points) and 10 s (bands at 95 k-points) on 4 vCPUs (AMD EPYC).", "Our DFT code, HSE06 single point with band energies (6 atoms, 64 k-points, bands at 2 k-points): 22 s on 16 vCPUs (Intel Xeon).", "Our DFT code, r²SCAN single point with band energies (6 atoms, 128 k-points, bands at 4 k-points): 6 s on 4 vCPUs (Intel Xeon).", "Our DFT code, r²SCAN DFPT Γ-point phonons, permittivity and Born charges with their ground state (6 atoms, 96 k-points, 324-point k-mesh for the density and further k-points of its own for the field's response): 41 s on 16 vCPUs (Intel Xeon).", "pydefect, finite-size charge corrections, 20 runs: 2 to 3 s each on 4 vCPUs (AMD EPYC), summing to 44 s.", "Its runs, timed or not, include those on the perfect crystal, and any on an element, but not those behind its hull of competing phases."]}}